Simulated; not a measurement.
{"defect": "interstitial Ga", "place": "6.8 Å into the amorphous InGa₃Zn₂O₈ from interface 1, amorphous InGa₃Zn₂O₈ under amorphous Al₂O₃", "stack": "amorphous Al₂O₃ on amorphous InGa₃Zn₂O₈", "series": ["interstitial Ga in a stack of amorphous Al₂O₃ on amorphous InGa₃Zn₂O₈, by its depth at interface 1, amorphous InGa₃Zn₂O₈ under amorphous Al₂O₃"], "model": "The clean cell has 270 atoms and is 11.0 × 11.0 Å in the plane. It repeats 14 Å of amorphous InGa₃Zn₂O₈ and 11 Å of amorphous Al₂O₃, with no vacuum. The periodic stack has 14 Å of amorphous InGa₃Zn₂O₈ and 11 Å of amorphous Al₂O₃, with two abrupt interfaces and no hydrogen. Both glasses were melted and quenched together, with walls to keep their cations from mixing, on the learned potential NEP89, and then annealed on the learned potential PET-MAD, while a restraint kept the layers from polarising along the normal. This one was chosen from 8 that r²SCAN relaxed, by their energies, gaps, built-in fields and odd coordinations. It was quenched as InGaZnO₄, and Ga then replaced half of the In, evenly in depth and on the sites with fewer neighbours. r²SCAN aged it by keeping whichever of 1022 local disturbances lowered it, and relaxed its atoms and its period at a fixed area. The glass rearranged on that replacement, with atoms moving by up to 2.2 Å, so a site may have other neighbours than in the InGaZnO₄ stack. It is one model of many possible local structures.", "method": "Plane-wave PAW DFT in our DFT code, with waves that fade out about a cutoff of 510 eV and end at 561, the one k-point (¼, ¼, ¼) and 0.01 eV of Gaussian smearing. The meta-GGA r²SCAN and the screened hybrid HSE06 each relaxed all the atoms, at a fixed lattice. The learned potential PET-MAD, which knows no charge, relaxed 80 starts near this site and proposed 32 forms. Rough neutral single points, and then the relaxed states' orbitals, suggested which charges could be stable with the Fermi level between about 0.0 and 3.1 eV on HSE06's scale below. No charge past ±4 was tried, nor past ±2 in a cell that differs from the clean one only by an O atom or an added H. r²SCAN relaxed the likeliest forms, and some that were built by rule, with the charge +4, +3, +2, +1 or 0. In each charge that it held, it also relaxed any new form among the lowest two that another learned potential found from those forms and 32 or more distortions. That search had two rounds, whose starts and forms are counted together, repeats included. The second had more and other distortions, and handed up to twice as many forms to r²SCAN. In the end, in the model of the images, one Gaussian and its dipole were replaced, unless that gave a lower energy, by three Gaussian charges of either sign, at the defect's centre and 4 Å above and below it, which add up to its own and are fitted to the far atoms' potential. The forms were then ranked again. HSE06 relaxed the lowest of them and further starts, with the charge +3, +2 or +1. Each charge's lowest state was then solved again, in every functional, with a free spin and a search for lower electronic states. A charge counts only if it stays at the defect. Its periodic images are removed by this study's own solution of Komsa and Pasquarello's model, with a Gaussian charge and a fitted dipole between layers of calculated permittivity, lined up at the far atoms. As a check, HSE06 relaxed each state again in a cell of twice the area, without that search. A layer's band edges are calculated apart, in the same functional on a k-mesh, and lined up by the potential at its inner atoms. They are the bulk material's, and lack a thin layer's confinement, though a monolayer's are those of the lone sheet. A crystal's have r²SCAN's shift from spin–orbit coupling, which nothing else has, and a glass's lie in the tails of its bands. No energy has vibrations or temperature.", "known_errors": "Against 10 measured levels of dangling bonds at Si and SiC under SiO₂, HSE06 was 0.58 eV off on average (28% of the gap). That failed our check, as it did no better between like cases than predicting no change. On Si its +1/0 levels were on average 0.31 eV too low (28%), and its 0/−1 levels 0.13 eV too high (12%). On SiC those of a C adatom over a second-layer C, which may not be the measured centre, were 2.01 eV too high (62%). Against 46 measured levels of main-group defects in bulk crystals, placed in the middle of such stacks' channels, HSE06 gave a value for 43, and was 0.13 eV off on average (7% of the gap). That missed our marks, but beat predicting no change between like cases. Against 24 measured levels of transition metals placed likewise, HSE06 was 0.18 eV off on average (13% of the gap). That passed our check. Against 9 measured levels in insulators, which are less surely assigned, HSE06 gave a value for 7, and was 0.54 eV off on average (8% of the insulator's calculated gap), mostly too low. That missed our marks, but beat predicting no change between like cases. Against 36 measured valence offsets at insulators, HSE06 was 0.73 eV off on average (36% of their size), mostly too low. That missed our marks, but beat predicting no change between like cases. HSE06's isotropic hyperfine couplings were a median of 22% from 9 measured ones. That missed our marks, but beat predicting no change between like cases. A 4×4 k-mesh moved r²SCAN's formation energies of seven defects by up to 0.03 eV (about 1%) in a stack on Si that is 12 Å wide, and a Si vacancy's by 0.18 eV (about 5%) in one of 11 Å. The search for forms had one round unless the method says two, and it can miss a lower one, above all in a glass. After one round, a harder search put some charge over 0.1 eV lower in r²SCAN in 18 of 70 random defects, by 0.55 eV on average (19% of those formation energies) and up to 1.3. After two, a third round did so in 8 of 50 others, by 0.47 eV on average (23% of those formation energies) and up to 1.0. A state with fewer than two unpaired electrons had our DFT code's light search for lower electronic states, and its standard one lowered none of 180 such states. In 139 defects, VASP's r²SCAN levels on the same structures differed by 0.02 eV on average (0.8% of the first layer's HSE06 gap).", "notes": ["In HSE06 these atoms have left their sites in the clean stack, by up to 1.7 Å: in charge +2, In33. The energies and levels of such a charge include that rearrangement.", "In charge +1 the atoms ended in different forms in HSE06 and r²SCAN, so part of their difference is one of structure.", "A cell of twice the area moves HSE06's energy of charge +3 by +0.22 eV, so the values aren't converged to better than that.", "In a cell of twice the area, charge +3 relaxed to other bonds, which is part of its change there.", "In HSE06's charge +1 the atoms that have moved or rebonded reach nearly or right across the cell, so that form may need its own periodic images. ", "A level within about 1 eV of an edge of amorphous InGa₃Zn₂O₈ may be that of a carrier which the glass traps by itself, beside the defect.", "In HSE06 the valence band of amorphous Al₂O₃ reaches into the gap of amorphous InGa₃Zn₂O₈, to 0.22 eV, so a level or a Fermi level under that lies in that band.", "At a level outside the gap of amorphous InGa₃Zn₂O₈, one of the two charges would in time give its carrier to those bands. It stays at the defect here, since this thin cell's gap is wider or its own atoms hold it."], "conventions": "Edges, levels and orbitals count from each functional's own valence edge of amorphous InGa₃Zn₂O₈, where that layer comes nearest to the defect. A formation energy has the Fermi level there, and exchanges atoms with α-Ga. A solid element has its r²SCAN structure, a dense k-mesh, and no spin unless it's Cr, Mn, Fe, Co or Ni. A hybrid's energy for a metal is a doubtful zero, as the program often warned there of an unstable state, and its search lowered Co and Ni by 0.1 to 0.3 eV an atom. Atoms keep their numbers in the clean stack. The near atoms' places count from the defect's centre, with z across the layers. Each is at its periodic image nearest that, so a bond may cross the cell's edge. An IAO charge is an atom's charge in our DFT code's intrinsic atomic orbitals. A distortion includes any shift of whole layers against each other, which so small a cell can exaggerate.", "band_edges_eV": {"HSE06": {"amorphous InGa₃Zn₂O₈": {"valence": 0.0, "conduction": 2.86}, "amorphous Al₂O₃": {"valence": 0.22, "conduction": 5.66}}, "HISS": {"amorphous InGa₃Zn₂O₈": {"valence": 0.0, "conduction": 3.81}, "amorphous Al₂O₃": {"valence": 0.17, "conduction": 6.67}}, "TASK": {"amorphous InGa₃Zn₂O₈": {"valence": 0.0, "conduction": 2.71}, "amorphous Al₂O₃": {"valence": 0.11, "conduction": 6.23}}, "r²SCAN": {"amorphous InGa₃Zn₂O₈": {"valence": 0.0, "conduction": 1.71}, "amorphous Al₂O₃": {"valence": 0.15, "conduction": 4.53}}}, "lowest held charges as the Fermi level rises through the gap of amorphous InGa₃Zn₂O₈": {"HSE06": ["+3"], "HISS": ["+3", "+1"], "TASK": ["+3", "+1"], "r²SCAN": ["+3"]}, "charge_transition_levels": [{"charges": "+3/+2", "eV": {"HSE06": 4.3, "HISS": 5.02, "TASK": 3.48, "r²SCAN": 3.21}, "against amorphous InGa₃Zn₂O₈": {"over the conduction edge": ["HSE06", "HISS", "TASK", "r²SCAN"]}, "in_HSE06": {"both_charges_can_be_the_lowest": false, "mass_weighted_distortion_angstrom_root_u": 36.3, "note": "The two charges differ in their bonds, so the distortion and any relaxation energy include that rebonding, which may have a barrier.", "from the edges of amorphous InGa₃Zn₂O₈, eV": {"over_valence": 4.3, "under_conduction": -1.44}, "from the edges of amorphous Al₂O₃, eV": {"over_valence": 4.08, "under_conduction": 1.36}, "at the fixed atoms of charge +2": {"vertical_level_eV": 0.55, "relaxation_energy_eV": 3.75}, "eV in a cell of twice the area": 4.09}}, {"charges": "+3/+1", "eV": {"HSE06": 2.91, "HISS": 3.53, "TASK": 2.32, "r²SCAN": 2.08}, "against amorphous InGa₃Zn₂O₈": {"over the conduction edge": ["HSE06", "r²SCAN"], "in the gap": ["HISS", "TASK"]}, "in_HSE06": {"both_charges_can_be_the_lowest": true, "mass_weighted_distortion_angstrom_root_u": 19.5, "note": "The two charges differ in their bonds, so the distortion and any relaxation energy include that rebonding, which may have a barrier.", "from the edges of amorphous InGa₃Zn₂O₈, eV": {"over_valence": 2.91, "under_conduction": -0.05}, "from the edges of amorphous Al₂O₃, eV": {"over_valence": 2.69, "under_conduction": 2.75}}}, {"charges": "+2/+1", "eV": {"HSE06": 1.52, "HISS": 2.04, "TASK": 1.16, "r²SCAN": 0.94}, "against amorphous InGa₃Zn₂O₈": {"in the gap": ["HSE06", "HISS", "TASK", "r²SCAN"]}, "in_HSE06": {"both_charges_can_be_the_lowest": false, "mass_weighted_distortion_angstrom_root_u": 34.3, "note": "The two charges differ in their bonds, so the distortion and any relaxation energy include that rebonding, which may have a barrier.", "from the edges of amorphous InGa₃Zn₂O₈, eV": {"over_valence": 1.52, "under_conduction": 1.34}, "from the edges of amorphous Al₂O₃, eV": {"over_valence": 1.3, "under_conduction": 4.14}, "at the fixed atoms of charge +2": {"vertical_level_eV": 2.95, "relaxation_energy_eV": 1.43}, "at the fixed atoms of charge +1": {"vertical_level_eV": 0.57, "relaxation_energy_eV": 0.95}}}], "U = E(q+1) + E(q−1) − 2E(q), in eV, by q": {"+2": {"HSE06": -2.78, "HISS": -2.97, "TASK": -2.32, "r²SCAN": -2.27}}, "charge_states": [{"charge": "+3", "formation_energy_eV": {"HSE06": -8.64, "HISS": -10.61, "r²SCAN": -5.91}, "in_HSE06": {"net_spin_moment_mu_B": 0, "atoms": [{"atom": "Ga271", "bonds_angstrom": {"O224": 1.813, "O110": 1.832, "O237": 1.873, "O195": 1.958}, "bond_angles_degrees": [89.8, 90.3, 104.6, 120.4, 120.7, 128.6], "iao_charge": 1.07}, {"atom": "Ga3", "bonds_angstrom": {"O266": 1.792, "O268": 1.846, "O246": 1.853, "O103": 1.955}, "bond_angles_degrees": [87.6, 99.2, 101.7, 109.8, 118.2, 133.5], "iao_charge": 1.1, "iao_charge_in_the_clean_stack": 1.11}, {"atom": "O138", "bonds_angstrom": {"Ga14": 1.828, "Zn59": 1.998, "In38": 2.112}, "bond_angles_degrees": [93.5, 93.7, 137.4], "iao_charge": -0.94, "iao_charge_in_the_clean_stack": -0.92}, {"atom": "Ga10", "bonds_angstrom": {"O132": 1.778, "O81": 1.875, "O129": 1.921, "O263": 1.941}, "bond_angles_degrees": [79.4, 90.1, 98.5, 100.6, 131.0, 168.2], "iao_charge": 1.06, "iao_charge_in_the_clean_stack": 1.02}, {"atom": "O104", "bonds_angstrom": {"Ga29": 1.848, "Zn43": 1.938, "In38": 2.098}, "bond_angles_degrees": [98.2, 118.8, 139.2], "iao_charge": -0.96, "iao_charge_in_the_clean_stack": -0.96}, {"atom": "Ga24", "bonds_angstrom": {"O263": 1.829, "O231": 1.847, "O195": 1.848, "O91": 1.949}, "bond_angles_degrees": [87.5, 103.8, 105.5, 107.3, 117.3, 126.8], "iao_charge": 1.11, "iao_charge_in_the_clean_stack": 1.06}, {"atom": "O132", "bonds_angstrom": {"Ga10": 1.778, "Zn41": 1.959, "In38": 2.104}, "bond_angles_degrees": [115.8, 116.8, 127.4], "iao_charge": -0.95, "iao_charge_in_the_clean_stack": -0.92}, {"atom": "Ga29", "bonds_angstrom": {"O104": 1.848, "O110": 1.907, "O245": 1.925, "O263": 1.945, "O261": 2.092}, "iao_charge": 1.09, "iao_charge_in_the_clean_stack": 1.08}], "new_bonds_angstrom": {"Ga3–O103": 1.95, "Ga29–O104": 1.85, "Ga29–O261": 2.09, "Ga34–O135": 1.86, "In36–O64": 2.39, "In38–O138": 2.11, "Zn46–O136": 2.25, "Zn56–O241": 2.05, "O110–Ga271": 1.83, "O195–Ga271": 1.96, "O224–Ga271": 1.81, "O237–Ga271": 1.87}, "broken_bonds_angstrom": {"Ga3–O138": 2.79, "Ga10–O104": 3.07, "Ga24–O132": 3.69, "Ga29–O64": 2.83, "Ga32–O135": 2.74, "In33–O224": 3.71, "Ga34–O195": 3.07, "Ga35–O256": 2.51, "In38–O110": 3.66, "Zn46–O77": 2.55}, "largest_move_of_a_host_atom_angstrom": {"within 5 Å": 1.51, "beyond": 0.82}, "included_correction_for_periodic_images_eV": 0.37, "near_atoms_angstrom": {"Ga271": [-0.66, 0.21, -0.09], "O237": [0.84, -0.92, -0.07], "O110": [-0.44, 2.03, -0.12], "O224": [-1.83, -0.56, 1.05], "O195": [-2.07, 0.35, -1.44], "In33": [0.23, -2.42, -1.41], "Zn56": [0.8, -1.8, 2.03], "O241": [0.15, -0.05, 2.89], "Zn54": [2.85, -0.61, -0.69], "O265": [2.3, 1.07, -1.62], "O72": [2.19, 1.8, 1.26], "In21": [1.51, 2.73, -0.57], "Zn50": [-3.06, -1.07, -0.6], "Ga2": [1.75, 0.86, 2.79], "O75": [-0.81, -2.97, 1.53], "O243": [-1.84, -2.58, -1.39], "In38": [-1.87, 0.67, 2.97], "Ga24": [-2.7, 2.08, -1.26], "Ga29": [-1.14, 3.37, 1.04], "O104": [-1.26, 2.67, 2.74], "O263": [-2.9, 3.01, 0.3], "O261": [0.81, 4.14, 1.02], "O132": [-3.76, 1.02, 2.11], "O266": [-2.73, -1.26, 3.44], "O231": [-2.14, 3.03, -2.74], "Zn59": [0.01, -0.67, 4.88], "Ga10": [-4.17, 2.71, 1.75], "O91": [-4.47, 2.02, -2.06], "O138": [-1.63, 0.46, 5.05], "Zn41": [-5.14, -0.3, 1.69], "O245": [-1.66, 5.09, 1.75], "Zn43": [-1.31, 4.33, 3.73], "O81": [4.96, 2.62, 1.74], "Ga3": [-4.02, -0.9, 4.63], "O103": [5.38, -0.26, 3.71], "Ga14": [-0.94, 1.45, 6.43], "O129": [-4.61, 4.58, 1.74], "O268": [-4.27, 0.45, 5.86], "O246": [-4.6, -2.61, 5.08]}}, "change of HSE06's formation energy in a cell of twice the area, eV": 0.22, "higher_forms_without_the_electronic_search": {"HSE06": [{"eV_higher": 0.27, "net_spin_moment_mu_B": 0, "new_bonds_angstrom": {"In21–O68": 2.23, "Ga29–O104": 1.93, "Ga29–O261": 2.12, "Ga34–O135": 1.93, "In36–O64": 2.31, "In38–O138": 2.25, "Zn59–O90": 2.26, "Zn60–O81": 2.05, "O110–Ga271": 1.84, "O224–Ga271": 1.82, "O237–Ga271": 1.86, "O241–Ga271": 1.88}, "broken_bonds_angstrom": {"Ga24–O132": 3.65, "Ga29–O64": 2.8, "Ga32–O135": 2.77, "In33–O224": 3.48, "Ga34–O195": 2.57, "In36–O70": 2.77, "In38–O110": 3.65, "Zn59–O241": 2.81}}], "r²SCAN": [{"eV_higher": 0.14, "net_spin_moment_mu_B": 0, "new_bonds_angstrom": {"Ga29–O104": 1.94, "Ga29–O261": 2.13, "Ga34–O135": 2.02, "In36–O64": 2.35, "In38–O138": 2.25, "Zn59–O90": 2.23, "Zn60–O81": 2.06, "O110–Ga271": 1.84, "O224–Ga271": 1.82, "O237–Ga271": 1.87, "O241–Ga271": 1.89}, "broken_bonds_angstrom": {"Ga24–O132": 3.65, "Ga29–O64": 2.73, "Ga32–O135": 2.73, "In33–O224": 3.47, "In38–O110": 3.67, "Zn59–O241": 2.82}}, {"eV_higher": 1.29, "net_spin_moment_mu_B": 0, "new_bonds_angstrom": {"Ga5–O73": 2.08, "In33–O121": 2.0, "In33–O131": 2.18, "Ga34–O231": 2.19, "Zn45–O100": 2.08, "Zn48–O135": 2.02, "Zn58–O257": 2.08, "O75–Ga271": 1.87, "Al170–O222": 2.02, "O224–Ga271": 1.86, "O237–Ga271": 1.78, "O243–Ga271": 1.93}, "broken_bonds_angstrom": {"Ga5–O121": 2.96, "Ga32–O135": 3.12, "In33–O224": 3.88, "In33–O237": 3.7, "In33–O242": 3.4, "Zn48–O247": 2.99, "Zn56–O75": 2.37, "Zn58–O243": 3.51, "Al165–O222": 2.73}}]}}, {"charge": "+2", "formation_energy_eV": {"HSE06": -4.34, "HISS": -5.59, "r²SCAN": -2.7}, "in_HSE06": {"net_spin_moment_mu_B": 1, "atoms": [{"atom": "Ga271", "bonds_angstrom": {"O237": 1.784, "O224": 1.838, "O75": 1.883, "In33": 2.683}, "bond_angles_degrees": [84.7, 99.5, 111.4, 114.9, 118.8, 123.5], "iao_charge": 0.83}, {"atom": "Ga32", "bonds_angstrom": {"O256": 1.852, "O80": 1.862, "O209": 1.864, "O257": 1.869}, "bond_angles_degrees": [81.9, 97.6, 101.1, 116.4, 124.4, 136.8], "iao_charge": 1.13, "iao_charge_in_the_clean_stack": 1.13}, {"atom": "O135", "bonds_angstrom": {"Al181": 1.787, "Ga5": 1.884, "Zn48": 2.124}, "bond_angles_degrees": [101.9, 108.8, 130.5], "iao_charge": -0.91, "iao_charge_in_the_clean_stack": -0.84}, {"atom": "In33", "bonds_angstrom": {"O247": 1.997, "O243": 2.094, "O121": 2.195, "O131": 2.211, "Ga271": 2.683}, "iao_charge": 0.94, "iao_charge_in_the_clean_stack": 1.18}, {"atom": "O224", "bonds_angstrom": {"Ga271": 1.838, "Zn50": 2.005, "Ga6": 2.03, "In38": 2.115}, "bond_angles_degrees": [88.1, 97.9, 100.6, 113.6, 118.0, 125.4], "iao_charge": -0.89, "iao_charge_in_the_clean_stack": -0.94}, {"atom": "O237", "bonds_angstrom": {"Ga271": 1.784, "Zn56": 1.919, "Zn54": 1.942}, "bond_angles_degrees": [99.6, 126.8, 132.1], "iao_charge": -1.08, "iao_charge_in_the_clean_stack": -1.17}, {"atom": "O242", "bonds_angstrom": {"Ga37": 1.859, "Zn57": 1.953, "In36": 2.155}, "bond_angles_degrees": [95.8, 113.8, 129.2], "iao_charge": -0.94, "iao_charge_in_the_clean_stack": -0.91}, {"atom": "Ga35", "bonds_angstrom": {"O109": 1.8, "O231": 1.81, "O126": 1.881, "O91": 1.993}, "bond_angles_degrees": [83.9, 88.7, 96.4, 115.5, 124.9, 136.7], "iao_charge": 1.04, "iao_charge_in_the_clean_stack": 1.03}], "new_bonds_angstrom": {"Ga3–O103": 2.29, "In33–O121": 2.2, "In33–O131": 2.21, "In33–Ga271": 2.68, "Zn45–O100": 2.15, "Zn48–O135": 2.12, "O75–Ga271": 1.88, "Al170–O222": 2.05, "O224–Ga271": 1.84, "O237–Ga271": 1.78}, "broken_bonds_angstrom": {"Ga32–O135": 3.2, "In33–O224": 3.49, "In33–O237": 3.8, "In33–O242": 3.23, "Ga35–O256": 2.52, "Zn56–O75": 2.82, "O82–Al149": 2.52, "Al165–O222": 2.73}, "largest_move_of_a_host_atom_angstrom": {"within 5 Å": 1.67, "beyond": 0.88}, "hirshfeld_spins": {"Ga271": 0.25, "In33": 0.23, "O247": 0.12, "O243": 0.12}, "hyperfine_couplings_MHz": [{"atom": "In33", "isotope": "In-115", "isotropic": 1348.9, "principal_values": [1264.2, 1270.3, 1512.2]}, {"atom": "Ga271", "isotope": "Ga-69", "isotropic": 1176.0, "principal_values": [1105.3, 1108.2, 1314.4]}, {"atom": "O243", "isotope": "O-17", "isotropic": -85.0, "principal_values": [-127.6, -63.9, -63.6]}, {"atom": "O247", "isotope": "O-17", "isotropic": -35.9, "principal_values": [-80.5, -13.7, -13.4]}], "localised_orbitals": [{"eV": 1.0, "spin": "up", "filling": 1.0, "share_on_the_near_atoms": 0.88, "largest_shares": {"Ga271": 0.23, "In33": 0.19, "O247": 0.12, "O243": 0.11}}, {"eV": 2.6, "spin": "down", "filling": 0.0, "share_on_the_near_atoms": 0.76, "largest_shares": {"Ga271": 0.2, "In33": 0.18, "O243": 0.1, "O247": 0.1}}], "included_correction_for_periodic_images_eV": 0.26, "near_atoms_angstrom": {"Ga271": [-0.1, -1.83, 0.18], "O224": [-1.57, -0.81, 0.57], "O237": [1.51, -1.24, 0.66], "O110": [-0.69, 2.25, 0.14], "In38": [-1.58, 0.91, 1.8], "O241": [0.12, 0.25, 2.86], "O265": [2.21, 1.07, -1.49], "In21": [1.34, 2.64, -0.4], "Zn54": [2.91, -0.58, -0.52], "In33": [-0.45, -2.11, -2.47], "O72": [2.34, 1.89, 1.38], "O195": [-2.65, 0.28, -1.97], "Zn50": [-3.08, -1.04, -0.72], "O75": [-0.8, -3.03, 1.45], "Zn56": [1.54, -1.84, 2.48], "Ga2": [1.79, 0.97, 2.88], "Ga6": [-2.51, -2.14, 1.79], "O243": [-2.21, -2.71, -1.51], "O247": [1.2, -1.6, -3.47], "O242": [1.07, -4.25, -0.59], "O231": [-2.32, 2.83, -2.69], "O121": [-1.83, -1.57, -4.1], "In36": [0.31, -4.82, 1.34], "Zn48": [0.45, -0.4, -5.0], "Zn57": [2.92, -4.08, -1.2], "O131": [-0.34, -4.18, -3.22], "O91": [-4.8, 2.0, -2.17], "Ga37": [0.52, -5.37, -1.97], "O256": [-3.75, 0.75, -4.48], "Ga35": [-3.89, 3.1, -3.56], "O135": [-1.29, -0.1, -6.19], "Ga5": [-2.03, -1.84, -6.23], "O126": [-4.96, 4.49, -2.89], "O257": [-3.89, -1.56, -6.06], "Ga32": [-4.47, 0.22, -6.1], "O80": [4.76, 0.75, -5.89], "O109": [-4.42, 3.24, -5.28], "Al181": [-0.9, 1.02, -7.52], "O209": [-4.72, 0.97, -7.78]}}, "change of HSE06's formation energy in a cell of twice the area, eV": 0.0}, {"charge": "+1", "formation_energy_eV": {"HSE06": -2.81, "HISS": -3.55, "r²SCAN": -1.76}, "in_HSE06": {"net_spin_moment_mu_B": 0, "atoms": [{"atom": "Ga271", "bonds_angstrom": {"O224": 1.867, "O110": 1.893, "O237": 1.935, "In33": 2.574}, "bond_angles_degrees": [91.4, 99.3, 101.2, 111.1, 113.8, 139.7], "iao_charge": 0.67}, {"atom": "Ga10", "bonds_angstrom": {"O132": 1.757, "O129": 1.823, "O81": 1.874, "O263": 1.892}, "bond_angles_degrees": [84.5, 102.8, 103.7, 109.0, 114.1, 141.7], "iao_charge": 1.07, "iao_charge_in_the_clean_stack": 1.02}, {"atom": "O104", "bonds_angstrom": {"Ga29": 1.862, "Zn43": 1.95, "In38": 2.101}, "bond_angles_degrees": [99.0, 120.9, 137.1], "iao_charge": -0.96, "iao_charge_in_the_clean_stack": -0.96}, {"atom": "Ga24", "bonds_angstrom": {"O263": 1.818, "O195": 1.824, "O231": 1.848, "O91": 1.956}, "bond_angles_degrees": [88.8, 89.3, 103.5, 109.0, 110.1, 141.6], "iao_charge": 1.1, "iao_charge_in_the_clean_stack": 1.06}, {"atom": "O132", "bonds_angstrom": {"Ga10": 1.757, "Zn41": 1.924, "In38": 2.125}, "bond_angles_degrees": [114.6, 118.4, 126.9], "iao_charge": -0.97, "iao_charge_in_the_clean_stack": -0.92}, {"atom": "Ga29", "bonds_angstrom": {"O104": 1.862, "O263": 1.928, "O110": 1.978, "O245": 1.981, "O261": 2.016}, "iao_charge": 1.08, "iao_charge_in_the_clean_stack": 1.08}, {"atom": "O64", "bonds_angstrom": {"Ga17": 1.798, "Ga37": 1.879}, "bond_angles_degrees": [110.2], "iao_charge": -0.8, "iao_charge_in_the_clean_stack": -0.76}, {"atom": "Ga32", "bonds_angstrom": {"O80": 1.856, "O257": 1.868, "O209": 1.881, "O256": 1.895}, "bond_angles_degrees": [80.9, 98.5, 105.6, 114.5, 118.7, 138.5], "iao_charge": 1.14, "iao_charge_in_the_clean_stack": 1.13}], "new_bonds_angstrom": {"Ga2–O237": 2.06, "Ga3–O103": 2.06, "In21–O68": 2.14, "Ga29–O104": 1.86, "Ga29–O261": 2.02, "In33–Ga271": 2.57, "Ga34–O135": 1.94, "In38–O138": 2.15, "Ga39–O72": 2.11, "Zn42–O195": 2.16, "Zn49–O88": 2.22, "Zn56–O241": 2.07, "Zn59–O90": 2.08, "Zn60–O81": 1.97, "O110–Ga271": 1.89, "O224–Ga271": 1.87, "O237–Ga271": 1.94}, "broken_bonds_angstrom": {"Ga10–O104": 2.89, "Ga24–O132": 3.57, "Ga29–O64": 2.66, "Ga32–O135": 2.76, "In33–O224": 3.42, "In33–O237": 3.26, "Ga34–O195": 2.52, "In38–O110": 3.59, "Zn56–O90": 2.66, "Zn59–O138": 3.24, "Zn60–O129": 3.28}, "largest_move_of_a_host_atom_angstrom": {"within 5 Å": 1.33, "beyond": 0.92}, "localised_orbitals": [{"eV": 1.0, "spin": "both", "filling": 1.0, "share_on_the_near_atoms": 0.76, "largest_shares": {"In33": 0.23, "Ga271": 0.2, "O237": 0.09, "O247": 0.09}}], "included_correction_for_periodic_images_eV": 0.03, "near_atoms_angstrom": {"Ga271": [0.0, 0.0, 0.0], "O224": [-1.54, -0.47, 0.94], "O110": [-0.24, 1.87, -0.19], "O237": [1.64, -0.4, 0.94], "In33": [0.25, -2.11, -1.46], "Zn50": [-2.67, -1.01, -0.58], "Zn56": [0.8, -1.82, 2.16], "O265": [2.42, 0.98, -1.57], "O241": [0.2, -0.05, 3.05], "Zn54": [3.09, -0.57, -0.43], "In21": [1.6, 2.72, -0.7], "O195": [-2.62, 0.31, -1.91], "Ga2": [1.86, 0.78, 2.62], "O75": [-0.71, -2.95, 1.55], "In38": [-1.73, 0.71, 2.86], "O243": [-1.85, -2.69, -1.43], "O72": [2.51, 2.15, 1.46], "Ga29": [-0.93, 3.4, 0.85], "Ga24": [-2.76, 2.05, -1.39], "O104": [-1.13, 2.71, 2.56], "O263": [-2.67, 3.1, 0.09], "O132": [-3.6, 1.16, 1.96], "O261": [0.94, 4.16, 0.86], "O231": [-2.21, 3.0, -2.88], "Ga10": [-3.84, 2.85, 1.56], "Zn41": [-4.87, -0.27, 1.74], "Ga17": [-2.25, -4.53, -1.44], "O91": [-4.59, 2.09, -2.09], "O64": [-0.93, 5.36, -0.95], "O245": [-1.41, 5.16, 1.62], "Ga37": [0.59, -5.36, -2.03], "Zn43": [-1.2, 4.38, 3.56], "O256": [-3.72, 0.85, -4.44], "O81": [5.35, 3.14, 1.17], "O129": [-3.93, 4.5, 2.33], "O257": [-3.94, -1.48, -6.07], "Ga32": [-4.47, 0.31, -6.1], "O80": [4.72, 0.71, -5.97], "O209": [-4.74, 1.03, -7.82]}}, "higher_forms_without_the_electronic_search": {"HSE06": [{"eV_higher": 0.34, "net_spin_moment_mu_B": 0, "new_bonds_angstrom": {"Ga2–O237": 2.0, "Ga29–O261": 2.23, "In33–O131": 2.35, "In33–Ga271": 2.53, "Ga39–O72": 2.22, "Zn45–O100": 2.14, "Zn48–O135": 2.13, "Zn56–Zn59": 2.58, "Zn56–O112": 2.09, "O75–Ga271": 1.98, "Al170–O222": 2.08, "O224–Ga271": 1.87, "O237–Ga271": 1.84}, "broken_bonds_angstrom": {"Ga32–O135": 3.21, "In33–O224": 3.46, "In33–O237": 3.84, "In33–O242": 3.18, "Zn56–O237": 2.47, "Al146–O213": 2.5, "Al165–O222": 2.7}}], "r²SCAN": [{"eV_higher": 0.19, "net_spin_moment_mu_B": 0, "new_bonds_angstrom": {"Ga29–O261": 2.22, "In33–Ga271": 2.61, "Ga34–O135": 1.91, "O110–Ga271": 1.97, "O195–Ga271": 1.96, "O224–Ga271": 2.06}, "broken_bonds_angstrom": {"Ga32–O135": 2.69, "In33–O224": 2.96, "Ga34–O195": 2.69, "In38–O110": 2.65}}]}}], "charges_tried_and_not_held": {"r²SCAN": {"+4": "the charge or a change of bonds went elsewhere in the stack", "0": "an electron lay in the stack's own empty states, wholly or in part"}}, "agreement_of_the_functionals": {"formation_energies_of_one_sign": "3 of 3"}, "run_times": ["r²SCAN relaxation in our DFT code, 22 runs (270 to 271 atoms): 85 to 1,345 s each on 16 vCPUs (AMD EPYC, AMD EPYC 9755, Intel Xeon, Intel Xeon 6975P-C, Intel Xeon Platinum 8488C).", "search of the defect's forms with the learned potential PET-MAD, 2 runs (271 atoms): 426 to 555 s each on 16 vCPUs (AMD EPYC).", "r²SCAN single point with a search for lower states in our DFT code, 3 runs (270 to 271 atoms): 137 to 379 s each on 16 vCPUs (AMD EPYC, AMD EPYC 9755, Intel Xeon).", "r²SCAN rough single points on the proposed forms in our DFT code, 4 runs (271 atoms): 120 to 343 s each on 16 vCPUs (AMD EPYC, Intel Xeon).", "relaxations with a learned potential, and not DFT, 4 runs (271 atoms): 6 to 18 s each on one shared H100.", "r²SCAN relaxation in our DFT code, 3 runs (270 to 271 atoms): 12 to 19 s each on one H100.", "r²SCAN single point with a search for lower states in our DFT code, 3 runs (271 atoms): 13 to 26 s each on one H100.", "HSE06 relaxation in our DFT code, 2 runs (270 to 540 atoms): 25 to 29 s each on one H200.", "HSE06 single point with a search for lower states in our DFT code (270 atoms): 588 s on 32 vCPUs (AMD EPYC).", "HSE06 relaxation in our DFT code, 8 runs (271 to 541 atoms): 19 to 81 s each on one H100.", "HSE06 single point with a search for lower states in our DFT code, 7 runs (271 atoms): 37 to 99 s each on one H100.", "HISS single point with a search for lower states in our DFT code, 3 runs (271 atoms): 51 to 61 s each on one H100.", "HISS single point with a search for lower states in our DFT code (270 atoms): 559 s on 32 vCPUs (AMD EPYC).", "TASK single point with a search for lower states in our DFT code, 3 runs (271 atoms): 13 to 17 s each on one H100.", "TASK single point with a search for lower states in our DFT code (270 atoms): 145 s on 16 vCPUs (AMD EPYC)."]}